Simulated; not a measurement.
{"formula": "V5Si3", "space_group": "P6_3/mcm", "property": "surface energy and work function", "of": {"face": "(1 0 -1 1)", "terminations": ["Si, with V at 0.08 Å, VSi at 0.40 Å and VSi at 0.75 Å beneath it as cut", "2 V, with Si at 0.55 Å beneath it as cut"]}, "method": {"name": "r²SCAN on a slab", "program": "dft"}, "notes": ["Those differ slightly, which adds to the error of any difference between the runs, and can by itself fail a check.", "The cut breaks 32.5 V–V (2.40 to 3.03 Å) and 30.7 V–Si (2.46 to 2.62 Å) bonds per nm², for the two new faces together.", "The slab's two sides differ, so its energy and stress are their means, and any pair of numbers is in the order of the terminations.", "The slab is bare and stoichiometric. A learned potential (PET-OMat) chose its cut and starting positions, from which r²SCAN relaxed it, with its middle held.", "The remaining notes are on the crystal's structure and ground state.", "A real form can lie above another if it is made at high pressure or temperature. DFT can also misrank two forms, as r²SCAN puts rutile above anatase, and hcp Co above bcc.", "r²SCAN can give a metal moments that are too large, or that the real one lacks, and can choose the wrong order."], "caution": "Some of these results are doubtful; see the notes after them.", "structure": {"cell": {"a": 7.106, "c": 4.802}, "sites": [["V", "4d", "1/3", "2/3", 0], ["V", "6g", 0.2463, 0, 0.25], ["Si", "6g", 0.6047, 0, 0.25]], "relaxed_in": "r²SCAN", "starting_structure": "a calculated one from the Materials Project", "slab": {"atoms": 48, "thickness_A": 11.4, "surface_cell": {"a": 7.11, "b": 8.58, "gamma": 65.5}}}, "values": {"mean_surface_energy_J_per_m2": null, "work_function_eV": null}, "ground_state": {"method": "r²SCAN", "program": "dft", "energy_above_hull_meV_per_atom": 45, "magnetic_order": "ferrimagnetic", "kind_of_order_is_decided_in_this_method": false}, "notes_on_the_results": {"notes": ["The slab, or the cell that it's set against, may not have kept the crystal's state of spins and orbitals. So its figures are unreliable, and none is given as a value.", "The remaining notes are on the crystal's structure and ground state.", "The crystal lies 45 meV per atom above another structure of this formula, a measured one (COD 1539602) in space group I4/mcm.", "The magnetic order is undecided, since the lowest states are too close to rank with confidence."], "on_the_method": {"known_error": "None applies, since it gives no value."}}, "run_times": {"this_property": ["The learned potential PET-OMat, first guess at the structure, which DFT may not use (16 atoms): 10 s on 4 vCPUs (AMD EPYC).", "The learned potential PET-OMat, screening and relaxations of candidate slabs, 4 runs (at most 96 atoms): from 57 s (1 face) to 4.0 min (11 faces) on 16 vCPUs (AMD EPYC), summing to 7.5 min.", "r²SCAN relaxation in a fixed cell, 3 runs (spin-polarised, cell with vacuum): from 59 s (32 atoms, 48 k-points, 4 steps) to 2.2 min (48 atoms, 36 k-points, 5 steps) on 16 vCPUs (AMD EPYC), summing to 4.5 min.", "r²SCAN single point, 8 runs (spin-polarised): from 17 s (16 atoms, 896 k-points) to 7.5 min (48 atoms, 56 k-points, cell with vacuum) on 16 vCPUs (AMD EPYC), summing to 16 min.", "r²SCAN relaxation in a fixed cell (48 atoms, 30 k-points, spin-polarised, cell with vacuum, 6 steps): 2.1 h on 16 vCPUs (AMD EPYC).", "r²SCAN relaxation in a fixed cell (48 atoms, 30 k-points, spin-polarised, cell with vacuum, 6 steps): 88 min on 32 vCPUs (AMD EPYC).", "r²SCAN relaxation in a fixed cell, with its SCF unconverged (48 atoms, 30 k-points, spin-polarised, cell with vacuum): 18 min on 16 vCPUs (AMD EPYC).", "Together these used 94 vCPU-hours.", "These runs were for 5 cuts of its faces together."]}}